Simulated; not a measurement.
{"formula": "MgCrO4·11H2O", "space_group": "P-1", "property": "Bader charges", "method": {"name": "r²SCAN+rVV10, with Bader's analysis of the density", "program": "our DFT code", "known_error": "In our tests on over 100 crystals, our DFT code's and VASP's mean charges of an element differed by 0.01 e in the median, and by about 0.3 e at most, in perchlorates, where our DFT code's match a calculation with all the electrons."}, "notes": ["Sites are numbered by element in the order of the structure's list, and are given only where an element's atoms differ by 0.05 e or more.", "A Bader charge is not an oxidation state: in a salt it's usually smaller, and in an alloy it also counts how the atoms share the space.", "Our own script averages the atoms' charges, and gives any maximum of the density on a bond between two like atoms of a non-metal or metalloid to those atoms.", "The remaining notes are on the crystal's structure and ground state.", "In a chromate or an alkali metal's vanadate, the gap in r²SCAN+rVV10 can be too wide, as four were by 15 to 23% in our tests."], "values": {"mean_charges_e": {"Mg": 1.78, "Cr": 2.19, "O": -1.2, "H": 0.64}, "charges_of_unlike_sites_e": {"O1": -1.24, "O2": -1.31, "O3": -1.3, "O4": -1.33, "O5": -1.26, "O6": -1.33, "O7": -0.99, "O8": -1.32, "O9": -0.93, "O10": -1.24, "O11": -1.3, "O12": -1.25, "O13": -0.91, "O14": -1.26, "O15": -0.99}, "mean_basin_volumes_Å3": {"Mg": 4.6, "Cr": 7.4, "O": 19.1, "H": 1.8}}, "structure": {"cell": {"a": 6.684, "b": 6.772, "c": 17.259, "alpha": 89.45, "beta": 89.57, "gamma": 63.06}, "sites": [["Mg", "1a", 0, 0, 0], ["Mg", "1b", 0, 0, 0.5], ["Cr", "2i", 0.4106, 0.3263, 0.2039], ["O", "2i", 0.0096, 0.0782, 0.7559], ["O", "2i", 0.0186, 0.267, 0.9501], ["O", "2i", 0.0444, 0.1087, 0.1067], ["O", "2i", 0.1401, 0.8967, 0.3924], ["O", "2i", 0.1559, 0.5561, 0.6828], ["O", "2i", 0.2176, 0.1307, 0.5137], ["O", "2i", 0.2114, 0.4697, 0.267], ["O", "2i", 0.2369, 0.701, 0.5466], ["O", "2i", 0.3042, 0.3445, 0.1177], ["O", "2i", 0.3298, 0.3963, 0.4226], ["O", "2i", 0.3443, 0.8214, 0.994], ["O", "2i", 0.3923, 0.2452, 0.8811], ["O", "2i", 0.404, 0.5804, 0.7987], ["O", "2i", 0.4469, 0.1479, 0.6375], ["O", "2i", 0.4632, 0.937, 0.7696], ["H", "2i", 0.0154, 0.5615, 0.7031], ["H", "2i", 0.0411, 0.0428, 0.157], ["H", "2i", 0.0623, 0.7595, 0.2437], ["H", "2i", 0.0673, 0.9251, 0.3416], ["H", "2i", 0.1081, 0.597, 0.0671], ["H", "2i", 0.1256, 0.1961, 0.1115], ["H", "2i", 0.1527, 0.2659, 0.926], ["H", "2i", 0.1709, 0.031, 0.7614], ["H", "2i", 0.1885, 0.6557, 0.5948], ["H", "2i", 0.2551, 0.2156, 0.4751], ["H", "2i", 0.2596, 0.5326, 0.4525], ["H", "2i", 0.2313, 0.5857, 0.7267], ["H", "2i", 0.2855, 0.438, 0.3685], ["H", "2i", 0.3063, 0.1224, 0.56], ["H", "2i", 0.2929, 0.879, 0.3825], ["H", "2i", 0.341, 0.2977, 0.6555], ["H", "2i", 0.3892, 0.3753, 0.8544], ["H", "2i", 0.3904, 0.6787, 0.5575], ["H", "2i", 0.4337, 0.8088, 0.0405], ["H", "2i", 0.4338, 0.1307, 0.8414], ["H", "2i", 0.4516, 0.7585, 0.9521], ["H", "2i", 0.4654, 0.0521, 0.6829]], "relaxed_in": "r²SCAN+rVV10", "starting_structure": "a measured one from the Crystallography Open Database"}, "ground_state": {"method": "r²SCAN+rVV10", "program": "our DFT code", "energy_above_hull_meV_per_atom": 3, "magnetic_order": "none"}, "notes_on_the_results": {"notes": ["The basins leave out 3% of the cell, where the density is under 0.001 electrons per bohr³."]}, "run_times": {"this_property": ["Our DFT code, r²SCAN+rVV10 single point with Bader charges (78 atoms, 72 k-points): 79 s on 16 vCPUs (Intel Xeon)."]}}